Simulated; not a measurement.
{"formula": "HgInSI", "space_group": "P3m1", "property": "band gap", "method": {"name": "HSE06, without phonons or spin–orbit coupling, but for the values that name the coupling", "program": "dft", "known_error": "In our tests on 150 semiconductors to which it gave 1 to 4 eV, HSE06 missed the measured gap by 0.3 eV on average, and was up to about 1 eV too narrow in ionic ones."}, "notes": ["The change that spin–orbit coupling makes to the gap is from HSE06 made self-consistent with it.", "In our tests on 16 gaps under 4 eV, HSE06 with the coupling was 0.2 eV narrower than measured on average, and it can be 1 eV narrower in an ionic crystal."], "structure": {"cell": {"a": 4.007, "c": 8.823}, "sites": [["Hg", "1a", 0, 0, 0], ["In", "1a", 0, 0, 0.3009], ["S", "1b", "1/3", "2/3", 0.4233], ["I", "1c", "2/3", "1/3", 0.7892]], "relaxed_in": "r²SCAN+rVV10", "starting_structure": "a calculated one from the Alexandria database"}, "values": {"band_gap_eV": 1.53, "gap_type": "direct", "valence_top_at": "A", "conduction_bottom_at": "A", "least_direct_gap_eV": 1.53, "band_gap_with_spin_orbit_eV": 1.3, "least_direct_gap_with_spin_orbit_eV": 1.3}, "ground_state": {"method": "r²SCAN+rVV10", "program": "dft", "energy_above_hull_meV_per_atom": 52, "band_gap_eV": 1.08, "band_gap_with_spin_orbit_eV": 0.84, "magnetic_order": "none"}, "run_times": {"this_property": ["HSE06 single point with band energies, 2 runs (4 atoms, bands at 1 k-point): 6 s (36 k-points) and 10 s (144 k-points) on 16 vCPUs.", "HSE06+SOC single point with band energies (4 atoms, 36 k-points, bands at 1 k-point): 28 s on 16 vCPUs (Intel Xeon).", "Together these used 12 vCPU-minutes."]}}